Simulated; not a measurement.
{"material": "amorphous Mg₀.₅Ta₀.₅O₁.₀₇N₀.₄₆ on GaN", "family": "amorphous insulators on GaN and silicon carbide", "design": {"channel": "GaN", "host": "Ta", "guest": "Mg", "share": 0.5, "nitrogen": 0.3}, "what": "one periodic stack of amorphous Mg₀.₅Ta₀.₅O₁.₀₇N₀.₄₆ and GaN(0001), with two interfaces", "formula": "Ga120Mg24Ta24H18N144O57", "method": "Quenched from the melt with the learned potential PET-MAD, and partly relaxed in r²SCAN with the channel's inner planes held. The barriers use this stack's line-up, HSE06 edges for the channel, and dielectric-dependent PBE0 edges for the vibrating glass. The channel is two mirrored halves, whose backs are capped with hydrogen and face each other across a gap.", "check_against_measurements": {"summary": "Barriers for holes were compared with 18 photoemission values from three groups, mostly of simple oxides on GaN. A change of insulator within one group's values was 0.63 eV off, against 1.03 eV for predicting no change, but among the metal oxides alone it was hardly better than predicting no change. Barriers for electrons failed the same check (1.6 eV off, no better than no change), and oxynitrides, the interface's own dipole and the other properties are unchecked.", "properties": {"barrier for holes": {"bar": "missed, with an error in a change of 0.63 eV, where 0.5 was allowed and predicting no change gives 1.03", "least_change_taken_as_resolved": "0.65 eV"}}, "failed": {"barrier for electrons": "an error in a change of 1.63 eV, against a bar of 0.50 and 1.60 for predicting no change"}}, "known_limit": "Against 12 measured cases on GaN and SiC, ten of this method's conduction edges were within about 0.8 eV, as often high as low. MgO's was about 3 eV too low, and that of an oxide of Al and Ti 1.5 eV too high. So a change in the barrier for electrons between insulators was no better than predicting none.", "caveats": ["By our own rule, a cell is partly crystallised if its cations' strongest Bragg peak is over half a perfect crystal's. Glassy ones have 0.15 to 0.4 of it, and some lie between.", "The hybrid's gaps of these glasses can miss those of real films by about 2 eV either way. Silica's is 9.9 eV against a measured 8.9 (Afanas'ev and Stesmans, 2000), and MgO's barriers on GaN are 2.3 eV for holes and 0.1 for electrons, against a measured 1.2 and 2.8 (Supardan and colleagues, 2019)."], "why_null": "On GaN, this method put the conduction edge about 3 eV too low for MgO, and 1.5 eV too high for an oxide of Al and Ti, so it gives no barrier for electrons for insulators like those.", "against_photoemission": "This very pair wasn't compared. In the check's MgO on GaN, the insulator's conduction edge over the channel's valence edge is 2.91 eV below one group's measured value, and the barrier for holes is 1.12 eV above one group's measured value. In the check's Ta₂O₅ on GaN, the insulator's conduction edge over the channel's valence edge is 0.78 eV above one group's measured value, and the barrier for holes is 0.44 eV above one group's measured value. Nitrogen moves the valence edge, and this design may miss by another amount.", "quench_ps": 13.8, "partly_crystallised": false, "strongest_bragg_peak_of_the_cations": 0.284, "barriers_ev": {"electrons": null, "holes": 0.489}, "r2scan_gap_at_one_k_point_ev": 2.213, "largest_force_left_ev_angstrom": 0.135, "structure_from_learned_potential": {"lattice_angstrom": [[9.567, 5.524, 0.0], [-9.567, 5.524, 0.0], [0.0, 0.0, 46.644]], "sites_fractional": [["Ga", 0.9995, 0.5022, 0.6013], ["Ga", 0.1633, 0.8308, 0.6], ["Ga", 0.9993, 0.9992, 0.5995], ["Ga", 0.1661, 0.3345, 0.6034], ["Ga", 0.3318, 0.6692, 0.6022], ["Ga", 0.3374, 0.1725, 0.6042], ["Ga", 0.4968, 0.5045, 0.6028], ["Ga", 0.6652, 0.8354, 0.6008], ["Ga", 0.5024, 0.0017, 0.6003], ["Ga", 0.6678, 0.3362, 0.6009], ["Ga", 0.8311, 0.666, 0.6023], ["Ga", 0.8366, 0.1677, 0.6009], ["N", 0.1664, 0.6668, 0.5869], ["N", 0.3324, 0.0026, 0.5885], ["N", 0.1693, 0.1687, 0.5889], ["N", 0.3291, 0.5012, 0.5883], ["N", 0.4987, 0.8326, 0.5869], ["N", 0.5007, 0.3371, 0.5884], ["N", 0.6664, 0.6684, 0.5884], ["N", 0.8319, 0.0, 0.5869], ["N", 0.67, 0.1701, 0.5876], ["N", 0.8327, 0.5023, 0.5873], ["N", 0.9969, 0.8309, 0.5876], ["N", 0.0016, 0.3361, 0.5881], ["Ga", 0.1671, 0.6664, 0.5456], ["Ga", 0.3333, 0.0011, 0.5463], ["Ga", 0.1682, 0.1679, 0.5465], ["Ga", 0.3326, 0.5001, 0.5464], ["Ga", 0.4995, 0.8326, 0.5455], ["Ga", 0.4997, 0.3337, 0.5465], ["Ga", 0.6665, 0.6664, 0.5463], ["Ga", 0.8326, 0.9998, 0.5454], ["Ga", 0.6674, 0.1674, 0.5458], ["Ga", 0.8333, 0.5004, 0.5458], ["Ga", 0.9992, 0.8324, 0.5456], ["Ga", 0.0009, 0.334, 0.5462], ["N", 0.0, 0.5, 0.5321], ["N", 0.1667, 0.8333, 0.5321], ["N", 0.0, 0.0, 0.5321], ["N", 0.1667, 0.3333, 0.5321], ["N", 0.3333, 0.6667, 0.5321], ["N", 0.3333, 0.1667, 0.5321], ["N", 0.5, 0.5, 0.5321], ["N", 0.6667, 0.8333, 0.5321], ["N", 0.5, 0.0, 0.5321], ["N", 0.6667, 0.3333, 0.5321], ["N", 0.8333, 0.6667, 0.5321], ["N", 0.8333, 0.1667, 0.5321], ["Ga", 0.0, 0.5, 0.4902], ["Ga", 0.1667, 0.8333, 0.4902], ["Ga", 0.0, 0.0, 0.4902], ["Ga", 0.1667, 0.3333, 0.4902], ["Ga", 0.3333, 0.6667, 0.4902], ["Ga", 0.3333, 0.1667, 0.4902], ["Ga", 0.5, 0.5, 0.4902], ["Ga", 0.6667, 0.8333, 0.4902], ["Ga", 0.5, 0.0, 0.4902], ["Ga", 0.6667, 0.3333, 0.4902], ["Ga", 0.8333, 0.6667, 0.4902], ["Ga", 0.8333, 0.1667, 0.4902], ["N", 0.1667, 0.6667, 0.4764], ["N", 0.3333, 1.0, 0.4764], ["N", 0.1667, 0.1667, 0.4764], ["N", 0.3333, 0.5, 0.4764], ["N", 0.5, 0.8333, 0.4764], ["N", 0.5, 0.3333, 0.4764], ["N", 0.6667, 0.6667, 0.4764], ["N", 0.8333, 1.0, 0.4764], ["N", 0.6667, 0.1667, 0.4764], ["N", 0.8333, 0.5, 0.4764], ["N", 0.0, 0.8333, 0.4764], ["N", 1.0, 0.3333, 0.4764], ["Ga", 0.1667, 0.6667, 0.4345], ["Ga", 0.3333, 1.0, 0.4345], ["Ga", 0.1667, 0.1667, 0.4345], ["Ga", 0.3333, 0.5, 0.4345], ["Ga", 0.5, 0.8333, 0.4345], ["Ga", 0.5, 0.3333, 0.4345], ["Ga", 0.6667, 0.6667, 0.4345], ["Ga", 0.8333, 1.0, 0.4345], ["Ga", 0.6667, 0.1667, 0.4345], ["Ga", 0.8333, 0.5, 0.4345], ["Ga", 0.0, 0.8333, 0.4345], ["Ga", 1.0, 0.3333, 0.4345], ["N", 0.0, 0.5, 0.4208], ["N", 0.1667, 0.8333, 0.4208], ["N", 0.0, 0.0, 0.4208], ["N", 0.1667, 0.3333, 0.4208], ["N", 0.3333, 0.6667, 0.4208], ["N", 0.3333, 0.1667, 0.4208], ["N", 0.5, 0.5, 0.4208], ["N", 0.6667, 0.8333, 0.4208], ["N", 0.5, 0.0, 0.4208], ["N", 0.6667, 0.3333, 0.4208], ["N", 0.8333, 0.6667, 0.4208], ["N", 0.8333, 0.1667, 0.4208], ["Ga", 0.0, 0.5, 0.3788], ["Ga", 0.1667, 0.8333, 0.3788], ["Ga", 0.0, 0.0, 0.3788], ["Ga", 0.1667, 0.3333, 0.3788], ["Ga", 0.3333, 0.6667, 0.3788], ["Ga", 0.3333, 0.1667, 0.3788], ["Ga", 0.5, 0.5, 0.3788], ["Ga", 0.6667, 0.8333, 0.3788], ["Ga", 0.5, 0.0, 0.3788], ["Ga", 0.6667, 0.3333, 0.3788], ["Ga", 0.8333, 0.6667, 0.3788], ["Ga", 0.8333, 0.1667, 0.3788], ["N", 0.1667, 0.6667, 0.3651], ["N", 0.3333, 1.0, 0.3651], ["N", 0.1667, 0.1667, 0.3651], ["N", 0.3333, 0.5, 0.3651], ["N", 0.5, 0.8333, 0.3651], ["N", 0.5, 0.3333, 0.3651], ["N", 0.6667, 0.6667, 0.3651], ["N", 0.8333, 1.0, 0.3651], ["N", 0.6667, 0.1667, 0.3651], ["N", 0.8333, 0.5, 0.3651], ["N", 0.0, 0.8333, 0.3651], ["N", 1.0, 0.3333, 0.3651], ["H", 0.3333, 1.0, 0.3432], ["H", 0.1667, 0.1667, 0.3432], ["H", 0.3333, 0.5, 0.3432], ["H", 0.5, 0.8333, 0.3432], ["H", 0.6667, 0.6667, 0.3432], ["H", 0.6667, 0.1667, 0.3432], ["H", 0.8333, 0.5, 0.3432], ["H", 0.0, 0.8333, 0.3432], ["H", 1.0, 0.3333, 0.3432], ["Ga", 0.0045, 0.4992, 0.9977], ["Ga", 0.1696, 0.8338, 0.0013], ["Ga", 0.0053, 0.0038, 0.0013], ["Ga", 0.1704, 0.3331, 0.0004], ["Ga", 0.3338, 0.6658, 0.0028], ["Ga", 0.339, 0.1703, 0.0006], ["Ga", 0.5069, 0.5029, 0.0011], ["Ga", 0.6688, 0.838, 0.0016], ["Ga", 0.4999, 0.0015, 0.9982], ["Ga", 0.6731, 0.3387, 0.0002], ["Ga", 0.8389, 0.6704, 0.0013], ["Ga", 0.8385, 0.1681, 0.9975], ["N", 0.166, 0.664, 0.0143], ["N", 0.3355, 0.0024, 0.0138], ["N", 0.1722, 0.1689, 0.0142], ["N", 0.3367, 0.4999, 0.0141], ["N", 0.4997, 0.8358, 0.0142], ["N", 0.5059, 0.3356, 0.0145], ["N", 0.6711, 0.671, 0.0148], ["N", 0.8375, 0.0042, 0.0141], ["N", 0.6701, 0.1675, 0.0121], ["N", 0.8408, 0.5024, 0.0137], ["N", 0.0053, 0.8375, 0.0144], ["N", 0.0033, 0.3343, 0.013], ["Ga", 0.1655, 0.6655, 0.056], ["Ga", 0.3341, 0.0005, 0.0556], ["Ga", 0.1676, 0.167, 0.0559], ["Ga", 0.3337, 0.4995, 0.056], ["Ga", 0.5002, 0.8344, 0.0559], ["Ga", 0.501, 0.3335, 0.056], ["Ga", 0.6672, 0.6673, 0.0561], ["Ga", 0.834, 0.0012, 0.0557], ["Ga", 0.6674, 0.1665, 0.0547], ["Ga", 0.8348, 0.5, 0.0555], ["Ga", 0.0007, 0.834, 0.056], ["Ga", 1.0, 0.3335, 0.055], ["N", 0.0, 0.5, 0.0694], ["N", 0.1667, 0.8333, 0.0694], ["N", 0.0, 0.0, 0.0694], ["N", 0.1667, 0.3333, 0.0694], ["N", 0.3333, 0.6667, 0.0694], ["N", 0.3333, 0.1667, 0.0694], ["N", 0.5, 0.5, 0.0694], ["N", 0.6667, 0.8333, 0.0694], ["N", 0.5, 0.0, 0.0694], ["N", 0.6667, 0.3333, 0.0694], ["N", 0.8333, 0.6667, 0.0694], ["N", 0.8333, 0.1667, 0.0694], ["Ga", 0.0, 0.5, 0.1114], ["Ga", 0.1667, 0.8333, 0.1114], ["Ga", 0.0, 0.0, 0.1114], ["Ga", 0.1667, 0.3333, 0.1114], ["Ga", 0.3333, 0.6667, 0.1114], ["Ga", 0.3333, 0.1667, 0.1114], ["Ga", 0.5, 0.5, 0.1114], ["Ga", 0.6667, 0.8333, 0.1114], ["Ga", 0.5, 0.0, 0.1114], ["Ga", 0.6667, 0.3333, 0.1114], ["Ga", 0.8333, 0.6667, 0.1114], ["Ga", 0.8333, 0.1667, 0.1114], ["N", 0.1667, 0.6667, 0.1251], ["N", 0.3333, 1.0, 0.1251], ["N", 0.1667, 0.1667, 0.1251], ["N", 0.3333, 0.5, 0.1251], ["N", 0.5, 0.8333, 0.1251], ["N", 0.5, 0.3333, 0.1251], ["N", 0.6667, 0.6667, 0.1251], ["N", 0.8333, 1.0, 0.1251], ["N", 0.6667, 0.1667, 0.1251], ["N", 0.8333, 0.5, 0.1251], ["N", 0.0, 0.8333, 0.1251], ["N", 1.0, 0.3333, 0.1251], ["Ga", 0.1667, 0.6667, 0.167], ["Ga", 0.3333, 1.0, 0.167], ["Ga", 0.1667, 0.1667, 0.167], ["Ga", 0.3333, 0.5, 0.167], ["Ga", 0.5, 0.8333, 0.167], ["Ga", 0.5, 0.3333, 0.167], ["Ga", 0.6667, 0.6667, 0.167], ["Ga", 0.8333, 1.0, 0.167], ["Ga", 0.6667, 0.1667, 0.167], ["Ga", 0.8333, 0.5, 0.167], ["Ga", 0.0, 0.8333, 0.167], ["Ga", 1.0, 0.3333, 0.167], ["N", 0.0, 0.5, 0.1808], ["N", 0.1667, 0.8333, 0.1808], ["N", 0.0, 0.0, 0.1808], ["N", 0.1667, 0.3333, 0.1808], ["N", 0.3333, 0.6667, 0.1808], ["N", 0.3333, 0.1667, 0.1808], ["N", 0.5, 0.5, 0.1808], ["N", 0.6667, 0.8333, 0.1808], ["N", 0.5, 0.0, 0.1808], ["N", 0.6667, 0.3333, 0.1808], ["N", 0.8333, 0.6667, 0.1808], ["N", 0.8333, 0.1667, 0.1808], ["Ga", 0.0, 0.5, 0.2227], ["Ga", 0.1667, 0.8333, 0.2227], ["Ga", 0.0, 0.0, 0.2227], ["Ga", 0.1667, 0.3333, 0.2227], ["Ga", 0.3333, 0.6667, 0.2227], ["Ga", 0.3333, 0.1667, 0.2227], ["Ga", 0.5, 0.5, 0.2227], ["Ga", 0.6667, 0.8333, 0.2227], ["Ga", 0.5, 0.0, 0.2227], ["Ga", 0.6667, 0.3333, 0.2227], ["Ga", 0.8333, 0.6667, 0.2227], ["Ga", 0.8333, 0.1667, 0.2227], ["N", 0.1667, 0.6667, 0.2364], ["N", 0.3333, 1.0, 0.2364], ["N", 0.1667, 0.1667, 0.2364], ["N", 0.3333, 0.5, 0.2364], ["N", 0.5, 0.8333, 0.2364], ["N", 0.5, 0.3333, 0.2364], ["N", 0.6667, 0.6667, 0.2364], ["N", 0.8333, 1.0, 0.2364], ["N", 0.6667, 0.1667, 0.2364], ["N", 0.8333, 0.5, 0.2364], ["N", 0.0, 0.8333, 0.2364], ["N", 1.0, 0.3333, 0.2364], ["H", 0.3333, 1.0, 0.2583], ["H", 0.1667, 0.1667, 0.2583], ["H", 0.3333, 0.5, 0.2583], ["H", 0.5, 0.8333, 0.2583], ["H", 0.6667, 0.6667, 0.2583], ["H", 0.6667, 0.1667, 0.2583], ["H", 0.8333, 0.5, 0.2583], ["H", 0.0, 0.8333, 0.2583], ["H", 1.0, 0.3333, 0.2583], ["Ta", 0.0831, 0.0059, 0.7755], ["O", 0.8603, 0.99, 0.6855], ["Mg", 0.1703, 0.4746, 0.9377], ["N", 0.1135, 0.1276, 0.8593], ["O", 0.807, 0.3399, 0.6875], ["Ta", 0.5057, 0.8458, 0.6615], ["O", 0.6801, 0.3443, 0.6414], ["Ta", 0.1768, 0.2962, 0.8775], ["N", 0.5203, 0.5807, 0.8159], ["O", 0.6653, 0.847, 0.9623], ["O", 0.1775, 0.3231, 0.9602], ["Ta", 0.194, 0.3349, 0.7679], ["N", 0.8584, 0.3123, 0.7982], ["O", 0.685, 0.3591, 0.96], ["N", 0.3595, 0.6919, 0.8503], ["Mg", 0.5283, 0.1889, 0.94], ["O", 0.5044, 0.6923, 0.6903], ["N", 0.3866, 0.3488, 0.7845], ["N", 0.3287, 0.6825, 0.6438], ["O", 0.6955, 0.5828, 0.8671], ["O", 0.0435, 0.3073, 0.9074], ["N", 0.6011, 0.0036, 0.6951], ["Ta", 0.5741, 0.5137, 0.7797], ["O", 0.1759, 0.8064, 0.9624], ["Mg", 0.3788, 0.9845, 0.8137], ["O", 0.6797, 0.6827, 0.9178], ["O", 0.8326, 0.5941, 0.7615], ["N", 0.5154, 0.9988, 0.6403], ["Ta", 0.0019, 0.4271, 0.7099], ["O", 0.9969, 0.888, 0.7462], ["Mg", 0.6947, 0.1767, 0.6588], ["Ta", 0.2986, 0.2081, 0.7074], ["Ta", 0.4168, 0.2029, 0.7658], ["O", 0.0135, 0.4934, 0.9568], ["O", 0.9724, 0.9886, 0.6385], ["O", 0.1442, 0.1228, 0.684], ["Mg", 0.4575, 0.6738, 0.8869], ["O", 0.6289, 0.818, 0.8656], ["O", 0.3671, 0.1764, 0.644], ["Ta", 0.3667, 0.3438, 0.9365], ["O", 0.4186, 0.8364, 0.7459], ["N", 0.231, 0.1885, 0.7461], ["O", 0.9506, 0.8131, 0.8743], ["O", 0.3634, 0.1997, 0.961], ["Mg", 0.7957, 0.0711, 0.7124], ["Ta", 0.9259, 0.5012, 0.7716], ["O", 0.7466, 0.0432, 0.7526], ["N", 0.8424, 0.6727, 0.961], ["O", 0.6505, 0.8301, 0.6415], ["O", 0.5898, 0.3726, 0.7538], ["O", 0.4841, 0.8086, 0.9177], ["O", 0.4319, 0.833, 0.8005], ["N", 0.9951, 0.5334, 0.6412], ["O", 0.0021, 0.0113, 0.9613], ["N", 0.5138, 0.5016, 0.9606], ["Mg", 0.8268, 0.8429, 0.9458], ["O", 0.2628, 0.0149, 0.7821], ["O", 0.2344, 0.9155, 0.8457], ["O", 0.344, 0.4988, 0.9145], ["N", 0.0342, 0.1662, 0.7839], ["Ta", 0.981, 0.437, 0.8364], ["N", 0.1247, 0.3956, 0.8478], ["O", 0.8398, 0.5209, 0.9148], ["Mg", 0.672, 0.3347, 0.719], ["Ta", 0.5768, 0.5951, 0.7091], ["Ta", 0.3245, 0.5308, 0.8289], ["Ta", 0.9909, 0.1469, 0.9354], ["Ta", 0.5589, 0.8754, 0.8343], ["O", 0.4738, 0.4951, 0.6412], ["O", 0.2012, 0.2077, 0.9141], ["Mg", 0.2726, 0.6884, 0.7716], ["O", 0.8501, 0.3609, 0.7404], ["Ta", 0.8411, 0.5161, 0.6648], ["O", 0.5172, 0.1563, 0.7927], ["O", 0.2058, 0.7557, 0.9098], ["N", 0.0028, 0.913, 0.8106], ["N", 0.3983, 0.3995, 0.6991], ["O", 0.5165, 0.3508, 0.916], ["N", 0.7238, 0.9753, 0.8097], ["O", 0.1751, 0.5277, 0.6884], ["O", 0.1508, 0.3155, 0.6436], ["N", 0.4774, 0.9943, 0.9574], ["O", 0.6762, 0.4644, 0.8102], ["Mg", 0.3186, 0.4891, 0.6645], ["N", 0.3091, 0.8513, 0.6874], ["Mg", 0.5132, 0.6754, 0.9437], ["Ta", 0.6952, 0.5347, 0.9381], ["O", 0.3715, 0.416, 0.8596], ["Mg", 0.2182, 0.7488, 0.8672], ["Mg", 0.5141, 0.3627, 0.6582], ["O", 0.8554, 0.9851, 0.9142], ["Mg", 0.6701, 0.2797, 0.8179], ["N", 0.2446, 0.5045, 0.7909], ["Mg", 0.6313, 0.1928, 0.8747], ["Mg", 0.5842, 0.8506, 0.7668], ["Mg", 0.8108, 0.8217, 0.6627], ["Mg", 0.7795, 0.8165, 0.8851], ["O", 0.9665, 0.2477, 0.6959], ["O", 0.6569, 0.4648, 0.6912], ["N", 0.9848, 0.6078, 0.695], ["N", 0.5729, 0.6393, 0.7504], ["Ta", 0.0785, 0.9449, 0.8475], ["O", 0.6652, 0.1732, 0.9142], ["O", 0.8195, 0.6585, 0.6432], ["Ta", 0.3386, 0.8197, 0.9409], ["N", 0.8612, 0.1744, 0.9567], ["Ta", 0.1612, 0.6743, 0.6645], ["Ta", 0.4369, 0.9589, 0.7158], ["Ta", 0.9949, 0.1408, 0.6629], ["Mg", 0.8767, 0.6043, 0.8766], ["Mg", 0.3317, 0.9931, 0.6534], ["O", 0.8041, 0.3295, 0.8536], ["O", 0.3277, 0.6596, 0.9615], ["Mg", 0.8329, 0.3356, 0.9349], ["O", 0.8521, 0.166, 0.6407], ["N", 0.4345, 0.1412, 0.7223], ["Ta", 0.5614, 0.4581, 0.8437], ["O", 0.0294, 0.5804, 0.8066], ["O", 0.1662, 0.8254, 0.6398], ["O", 0.768, 0.7212, 0.7014], ["O", 0.0295, 0.5882, 0.8621], ["O", 0.5419, 0.2821, 0.8513], ["Mg", 0.0138, 0.6612, 0.9399], ["Ta", 0.8414, 0.1318, 0.7869], ["Mg", 0.6605, 0.0028, 0.9344], ["O", 0.5409, 0.024, 0.8475], ["O", 0.0876, 0.5944, 0.7494], ["O", 0.1185, 0.383, 0.7378], ["Mg", 0.9116, 0.7137, 0.7253]]}, "structure_after_r2scan": {"lattice_angstrom": [[9.567, 5.524, 0.0], [-9.567, 5.524, 0.0], [0.0, 0.0, 46.644]], "sites_fractional": [["Ga", 0.9967, 0.4996, 0.6013], ["Ga", 0.1609, 0.8274, 0.5998], ["Ga", 0.9964, 0.996, 0.5992], ["Ga", 0.1625, 0.33, 0.6032], ["Ga", 0.3289, 0.6658, 0.6022], ["Ga", 0.3346, 0.1685, 0.6036], ["Ga", 0.4949, 0.5013, 0.6024], ["Ga", 0.6625, 0.8324, 0.6005], ["Ga", 0.4999, 0.9981, 0.6005], ["Ga", 0.6659, 0.333, 0.6008], ["Ga", 0.8285, 0.663, 0.6018], ["Ga", 0.834, 0.1651, 0.6009], ["N", 0.164, 0.6638, 0.5868], ["N", 0.3301, 0.9991, 0.5883], ["N", 0.1664, 0.1653, 0.5887], ["N", 0.3265, 0.4976, 0.5884], ["N", 0.4961, 0.8294, 0.5868], ["N", 0.4988, 0.334, 0.5883], ["N", 0.6642, 0.666, 0.5882], ["N", 0.8294, 0.9977, 0.5868], ["N", 0.6677, 0.1671, 0.5876], ["N", 0.8303, 0.4997, 0.5871], ["N", 0.9948, 0.8284, 0.5875], ["N", 0.999, 0.3333, 0.5881], ["Ga", 0.1668, 0.666, 0.5456], ["Ga", 0.3331, 0.0006, 0.5463], ["Ga", 0.1678, 0.1675, 0.5464], ["Ga", 0.3321, 0.4997, 0.5465], ["Ga", 0.4991, 0.8323, 0.5456], ["Ga", 0.4996, 0.3334, 0.5464], ["Ga", 0.6663, 0.6663, 0.5462], ["Ga", 0.8322, 0.9997, 0.5454], ["Ga", 0.6671, 0.167, 0.5458], ["Ga", 0.8331, 0.5002, 0.5457], ["Ga", 0.999, 0.8321, 0.5456], ["Ga", 0.0006, 0.3338, 0.5462], ["N", 0.0, 0.5, 0.5321], ["N", 0.1667, 0.8333, 0.5321], ["N", 0.0, 0.0, 0.5321], ["N", 0.1667, 0.3333, 0.5321], ["N", 0.3333, 0.6667, 0.5321], ["N", 0.3333, 0.1667, 0.5321], ["N", 0.5, 0.5, 0.5321], ["N", 0.6667, 0.8333, 0.5321], ["N", 0.5, 0.0, 0.5321], ["N", 0.6667, 0.3333, 0.5321], ["N", 0.8333, 0.6667, 0.5321], ["N", 0.8333, 0.1667, 0.5321], ["Ga", 0.0, 0.5, 0.4902], ["Ga", 0.1667, 0.8333, 0.4902], ["Ga", 0.0, 0.0, 0.4902], ["Ga", 0.1667, 0.3333, 0.4902], ["Ga", 0.3333, 0.6667, 0.4902], ["Ga", 0.3333, 0.1667, 0.4902], ["Ga", 0.5, 0.5, 0.4902], ["Ga", 0.6667, 0.8333, 0.4902], ["Ga", 0.5, 0.0, 0.4902], ["Ga", 0.6667, 0.3333, 0.4902], ["Ga", 0.8333, 0.6667, 0.4902], ["Ga", 0.8333, 0.1667, 0.4902], ["N", 0.1667, 0.6667, 0.4764], ["N", 0.3333, 1.0, 0.4764], ["N", 0.1667, 0.1667, 0.4764], ["N", 0.3333, 0.5, 0.4764], ["N", 0.5, 0.8333, 0.4764], ["N", 0.5, 0.3333, 0.4764], ["N", 0.6667, 0.6667, 0.4764], ["N", 0.8333, 1.0, 0.4764], ["N", 0.6667, 0.1667, 0.4764], ["N", 0.8333, 0.5, 0.4764], ["N", 0.0, 0.8333, 0.4764], ["N", 1.0, 0.3333, 0.4764], ["Ga", 0.1667, 0.6667, 0.4345], ["Ga", 0.3333, 1.0, 0.4345], ["Ga", 0.1667, 0.1667, 0.4345], ["Ga", 0.3333, 0.5, 0.4345], ["Ga", 0.5, 0.8333, 0.4345], ["Ga", 0.5, 0.3333, 0.4345], ["Ga", 0.6667, 0.6667, 0.4345], ["Ga", 0.8333, 1.0, 0.4345], ["Ga", 0.6667, 0.1667, 0.4345], ["Ga", 0.8333, 0.5, 0.4345], ["Ga", 0.0, 0.8333, 0.4345], ["Ga", 1.0, 0.3333, 0.4345], ["N", 0.0, 0.5, 0.4208], ["N", 0.1667, 0.8333, 0.4208], ["N", 0.0, 0.0, 0.4208], ["N", 0.1667, 0.3333, 0.4208], ["N", 0.3333, 0.6667, 0.4208], ["N", 0.3333, 0.1667, 0.4208], ["N", 0.5, 0.5, 0.4208], ["N", 0.6667, 0.8333, 0.4208], ["N", 0.5, 0.0, 0.4208], ["N", 0.6667, 0.3333, 0.4208], ["N", 0.8333, 0.6667, 0.4208], ["N", 0.8333, 0.1667, 0.4208], ["Ga", 0.0, 0.5, 0.3788], ["Ga", 0.1667, 0.8333, 0.3788], ["Ga", 0.0, 0.0, 0.3788], ["Ga", 0.1667, 0.3333, 0.3788], ["Ga", 0.3333, 0.6667, 0.3788], ["Ga", 0.3333, 0.1667, 0.3788], ["Ga", 0.5, 0.5, 0.3788], ["Ga", 0.6667, 0.8333, 0.3788], ["Ga", 0.5, 0.0, 0.3788], ["Ga", 0.6667, 0.3333, 0.3788], ["Ga", 0.8333, 0.6667, 0.3788], ["Ga", 0.8333, 0.1667, 0.3788], ["N", 0.1667, 0.6667, 0.3651], ["N", 0.3333, 1.0, 0.3651], ["N", 0.1667, 0.1667, 0.3651], ["N", 0.3333, 0.5, 0.3651], ["N", 0.5, 0.8333, 0.3651], ["N", 0.5, 0.3333, 0.3651], ["N", 0.6667, 0.6667, 0.3651], ["N", 0.8333, 1.0, 0.3651], ["N", 0.6667, 0.1667, 0.3651], ["N", 0.8333, 0.5, 0.3651], ["N", 0.0, 0.8333, 0.3651], ["N", 1.0, 0.3333, 0.3651], ["H", 0.3333, 1.0, 0.3432], ["H", 0.1667, 0.1667, 0.3432], ["H", 0.3333, 0.5, 0.3432], ["H", 0.5, 0.8333, 0.3432], ["H", 0.6667, 0.6667, 0.3432], ["H", 0.6667, 0.1667, 0.3432], ["H", 0.8333, 0.5, 0.3432], ["H", 0.0, 0.8333, 0.3432], ["H", 1.0, 0.3333, 0.3432], ["Ga", 0.0044, 0.4995, 0.9975], ["Ga", 0.169, 0.8338, 0.001], ["Ga", 0.0045, 0.0038, 0.0013], ["Ga", 0.1694, 0.3326, 1.0], ["Ga", 0.3332, 0.6659, 0.0027], ["Ga", 0.3379, 0.1707, 0.0004], ["Ga", 0.5067, 0.5021, 0.0006], ["Ga", 0.6675, 0.8375, 0.0015], ["Ga", 0.4981, 0.001, 0.9982], ["Ga", 0.6723, 0.339, 0.0003], ["Ga", 0.838, 0.6701, 0.0008], ["Ga", 0.8369, 0.168, 0.9981], ["N", 0.1658, 0.6643, 0.0142], ["N", 0.3343, 0.0027, 0.0137], ["N", 0.1713, 0.1693, 0.0141], ["N", 0.3359, 0.4993, 0.0136], ["N", 0.4989, 0.8357, 0.0142], ["N", 0.5049, 0.3352, 0.0146], ["N", 0.6705, 0.6707, 0.0146], ["N", 0.8367, 0.0038, 0.0141], ["N", 0.6687, 0.1674, 0.0122], ["N", 0.8409, 0.5028, 0.0135], ["N", 0.0047, 0.8374, 0.0141], ["N", 0.0034, 0.3345, 0.0129], ["Ga", 0.1654, 0.6655, 0.0558], ["Ga", 0.3338, 0.0005, 0.0555], ["Ga", 0.1676, 0.1672, 0.0558], ["Ga", 0.3336, 0.4993, 0.0558], ["Ga", 0.5001, 0.8344, 0.0559], ["Ga", 0.5008, 0.3335, 0.0559], ["Ga", 0.6672, 0.6672, 0.0559], ["Ga", 0.8338, 0.0011, 0.0557], ["Ga", 0.6669, 0.1664, 0.0548], ["Ga", 0.8349, 0.5003, 0.0554], ["Ga", 0.0006, 0.8338, 0.0559], ["Ga", 0.0001, 0.3337, 0.055], ["N", 0.0, 0.5, 0.0694], ["N", 0.1667, 0.8333, 0.0694], ["N", 0.0, 0.0, 0.0694], ["N", 0.1667, 0.3333, 0.0694], ["N", 0.3333, 0.6667, 0.0694], ["N", 0.3333, 0.1667, 0.0694], ["N", 0.5, 0.5, 0.0694], ["N", 0.6667, 0.8333, 0.0694], ["N", 0.5, 0.0, 0.0694], ["N", 0.6667, 0.3333, 0.0694], ["N", 0.8333, 0.6667, 0.0694], ["N", 0.8333, 0.1667, 0.0694], ["Ga", 0.0, 0.5, 0.1114], ["Ga", 0.1667, 0.8333, 0.1114], ["Ga", 0.0, 0.0, 0.1114], ["Ga", 0.1667, 0.3333, 0.1114], ["Ga", 0.3333, 0.6667, 0.1114], ["Ga", 0.3333, 0.1667, 0.1114], ["Ga", 0.5, 0.5, 0.1114], ["Ga", 0.6667, 0.8333, 0.1114], ["Ga", 0.5, 0.0, 0.1114], ["Ga", 0.6667, 0.3333, 0.1114], ["Ga", 0.8333, 0.6667, 0.1114], ["Ga", 0.8333, 0.1667, 0.1114], ["N", 0.1667, 0.6667, 0.1251], ["N", 0.3333, 1.0, 0.1251], ["N", 0.1667, 0.1667, 0.1251], ["N", 0.3333, 0.5, 0.1251], ["N", 0.5, 0.8333, 0.1251], ["N", 0.5, 0.3333, 0.1251], ["N", 0.6667, 0.6667, 0.1251], ["N", 0.8333, 1.0, 0.1251], ["N", 0.6667, 0.1667, 0.1251], ["N", 0.8333, 0.5, 0.1251], ["N", 0.0, 0.8333, 0.1251], ["N", 1.0, 0.3333, 0.1251], ["Ga", 0.1667, 0.6667, 0.167], ["Ga", 0.3333, 1.0, 0.167], ["Ga", 0.1667, 0.1667, 0.167], ["Ga", 0.3333, 0.5, 0.167], ["Ga", 0.5, 0.8333, 0.167], ["Ga", 0.5, 0.3333, 0.167], ["Ga", 0.6667, 0.6667, 0.167], ["Ga", 0.8333, 1.0, 0.167], ["Ga", 0.6667, 0.1667, 0.167], ["Ga", 0.8333, 0.5, 0.167], ["Ga", 0.0, 0.8333, 0.167], ["Ga", 1.0, 0.3333, 0.167], ["N", 0.0, 0.5, 0.1808], ["N", 0.1667, 0.8333, 0.1808], ["N", 0.0, 0.0, 0.1808], ["N", 0.1667, 0.3333, 0.1808], ["N", 0.3333, 0.6667, 0.1808], ["N", 0.3333, 0.1667, 0.1808], ["N", 0.5, 0.5, 0.1808], ["N", 0.6667, 0.8333, 0.1808], ["N", 0.5, 0.0, 0.1808], ["N", 0.6667, 0.3333, 0.1808], ["N", 0.8333, 0.6667, 0.1808], ["N", 0.8333, 0.1667, 0.1808], ["Ga", 0.0, 0.5, 0.2227], ["Ga", 0.1667, 0.8333, 0.2227], ["Ga", 0.0, 0.0, 0.2227], ["Ga", 0.1667, 0.3333, 0.2227], ["Ga", 0.3333, 0.6667, 0.2227], ["Ga", 0.3333, 0.1667, 0.2227], ["Ga", 0.5, 0.5, 0.2227], ["Ga", 0.6667, 0.8333, 0.2227], ["Ga", 0.5, 0.0, 0.2227], ["Ga", 0.6667, 0.3333, 0.2227], ["Ga", 0.8333, 0.6667, 0.2227], ["Ga", 0.8333, 0.1667, 0.2227], ["N", 0.1667, 0.6667, 0.2364], ["N", 0.3333, 1.0, 0.2364], ["N", 0.1667, 0.1667, 0.2364], ["N", 0.3333, 0.5, 0.2364], ["N", 0.5, 0.8333, 0.2364], ["N", 0.5, 0.3333, 0.2364], ["N", 0.6667, 0.6667, 0.2364], ["N", 0.8333, 1.0, 0.2364], ["N", 0.6667, 0.1667, 0.2364], ["N", 0.8333, 0.5, 0.2364], ["N", 0.0, 0.8333, 0.2364], ["N", 1.0, 0.3333, 0.2364], ["H", 0.3333, 1.0, 0.2583], ["H", 0.1667, 0.1667, 0.2583], ["H", 0.3333, 0.5, 0.2583], ["H", 0.5, 0.8333, 0.2583], ["H", 0.6667, 0.6667, 0.2583], ["H", 0.6667, 0.1667, 0.2583], ["H", 0.8333, 0.5, 0.2583], ["H", 0.0, 0.8333, 0.2583], ["H", 1.0, 0.3333, 0.2583], ["Ta", 0.0776, 0.0048, 0.7763], ["O", 0.8508, 0.9803, 0.6853], ["Mg", 0.1727, 0.477, 0.9368], ["N", 0.0707, 0.0948, 0.8588], ["O", 0.8015, 0.33, 0.6879], ["Ta", 0.4992, 0.8367, 0.6615], ["O", 0.6765, 0.3381, 0.6412], ["Ta", 0.1565, 0.2706, 0.8746], ["N", 0.5187, 0.5607, 0.8164], ["O", 0.6634, 0.8458, 0.9622], ["O", 0.1726, 0.32, 0.9592], ["Ta", 0.1999, 0.3374, 0.7672], ["N", 0.8713, 0.3258, 0.7974], ["O", 0.6829, 0.3591, 0.9604], ["N", 0.3561, 0.6774, 0.8503], ["Mg", 0.526, 0.1895, 0.9406], ["O", 0.4954, 0.6837, 0.6896], ["N", 0.3899, 0.3388, 0.7849], ["N", 0.3217, 0.6737, 0.6437], ["O", 0.6603, 0.5145, 0.8686], ["O", 0.0414, 0.3, 0.9065], ["N", 0.5927, 0.9919, 0.6951], ["Ta", 0.5871, 0.5121, 0.7787], ["O", 0.1754, 0.8056, 0.9621], ["Mg", 0.3779, 0.0193, 0.8222], ["O", 0.6809, 0.6844, 0.9166], ["O", 0.8114, 0.6009, 0.7647], ["N", 0.5095, 0.9916, 0.6405], ["Ta", 0.993, 0.4126, 0.7091], ["O", 0.0019, 0.8934, 0.7453], ["Mg", 0.6877, 0.1682, 0.6592], ["Ta", 0.2902, 0.2002, 0.7062], ["Ta", 0.4117, 0.1975, 0.765], ["O", 0.0147, 0.4934, 0.9565], ["O", 0.9638, 0.9809, 0.6381], ["O", 0.1339, 0.1087, 0.6833], ["Mg", 0.4606, 0.6703, 0.8871], ["O", 0.6278, 0.8116, 0.8641], ["O", 0.3614, 0.1684, 0.6432], ["Ta", 0.3665, 0.3438, 0.9353], ["O", 0.4118, 0.8584, 0.749], ["N", 0.2295, 0.1902, 0.7453], ["O", 0.9158, 0.7852, 0.8713], ["O", 0.3585, 0.2007, 0.9609], ["Mg", 0.7826, 0.053, 0.7137], ["Ta", 0.9229, 0.5211, 0.775], ["O", 0.7482, 0.08, 0.7541], ["N", 0.8428, 0.6752, 0.9605], ["O", 0.644, 0.8237, 0.641], ["O", 0.5919, 0.3568, 0.755], ["O", 0.484, 0.8095, 0.9172], ["O", 0.4128, 0.85, 0.8057], ["N", 0.9879, 0.5255, 0.6411], ["O", 0.0011, 0.0144, 0.9614], ["N", 0.5163, 0.5026, 0.9602], ["Mg", 0.8266, 0.8453, 0.946], ["O", 0.2588, 0.0305, 0.7869], ["O", 0.2108, 0.9025, 0.8472], ["O", 0.3523, 0.5069, 0.9159], ["N", 0.0421, 0.1716, 0.7845], ["Ta", 0.9705, 0.4296, 0.8385], ["N", 0.1152, 0.3828, 0.8462], ["O", 0.8366, 0.5161, 0.9156], ["Mg", 0.6744, 0.3337, 0.7195], ["Ta", 0.5678, 0.5796, 0.7065], ["Ta", 0.3204, 0.5164, 0.8286], ["Ta", 0.9875, 0.1518, 0.9367], ["Ta", 0.5454, 0.8764, 0.8369], ["O", 0.4716, 0.4892, 0.6407], ["O", 0.2121, 0.2127, 0.9108], ["Mg", 0.2787, 0.7041, 0.7759], ["O", 0.8652, 0.3952, 0.7409], ["Ta", 0.8359, 0.5117, 0.6647], ["O", 0.5202, 0.1306, 0.7883], ["O", 0.2048, 0.7517, 0.9098], ["N", 0.98, 0.8958, 0.8085], ["N", 0.3878, 0.388, 0.696], ["O", 0.5151, 0.346, 0.9159], ["N", 0.7052, 0.0129, 0.8123], ["O", 0.1652, 0.5161, 0.6879], ["O", 0.1427, 0.3057, 0.6433], ["N", 0.4757, 0.9942, 0.9574], ["O", 0.6745, 0.4406, 0.8106], ["Mg", 0.3122, 0.4821, 0.6635], ["N", 0.3011, 0.8399, 0.6871], ["Mg", 0.5112, 0.6742, 0.9434], ["Ta", 0.6943, 0.5373, 0.9379], ["O", 0.3473, 0.3757, 0.8566], ["Mg", 0.211, 0.7378, 0.8671], ["Mg", 0.5075, 0.3524, 0.6577], ["O", 0.8532, 0.9889, 0.9149], ["Mg", 0.6695, 0.26, 0.8153], ["N", 0.2534, 0.5104, 0.7906], ["Mg", 0.6174, 0.1868, 0.8752], ["Mg", 0.5561, 0.9756, 0.7769], ["Mg", 0.8034, 0.8133, 0.6625], ["Mg", 0.7808, 0.8345, 0.8863], ["O", 0.9594, 0.2339, 0.6971], ["O", 0.6492, 0.4518, 0.6905], ["N", 0.98, 0.602, 0.6947], ["N", 0.5542, 0.5962, 0.7469], ["Ta", 0.0488, 0.9196, 0.8461], ["O", 0.6618, 0.1743, 0.9146], ["O", 0.8143, 0.6523, 0.6426], ["Ta", 0.3387, 0.8192, 0.9407], ["N", 0.8562, 0.1762, 0.9571], ["Ta", 0.1547, 0.6673, 0.6648], ["Ta", 0.4287, 0.9558, 0.7149], ["Ta", 0.9864, 0.1308, 0.6627], ["Mg", 0.8552, 0.5833, 0.8763], ["Mg", 0.3259, 0.9855, 0.653], ["O", 0.7888, 0.3125, 0.8532], ["O", 0.3279, 0.6606, 0.9616], ["Mg", 0.8273, 0.3374, 0.9353], ["O", 0.8465, 0.16, 0.6408], ["N", 0.4272, 0.1371, 0.72], ["Ta", 0.5399, 0.4182, 0.8406], ["O", 0.0054, 0.5813, 0.8126], ["O", 0.1609, 0.8172, 0.6396], ["O", 0.762, 0.71, 0.7004], ["O", 0.0199, 0.5716, 0.8665], ["O", 0.5024, 0.2253, 0.8436], ["Mg", 0.0138, 0.6602, 0.9392], ["Ta", 0.8509, 0.1471, 0.7882], ["Mg", 0.6573, 0.0039, 0.9346], ["O", 0.5112, 0.9983, 0.8566], ["O", 0.0902, 0.6406, 0.7586], ["O", 0.1114, 0.3891, 0.7397], ["Mg", 0.9064, 0.7133, 0.726]]}, "definitions": "The barrier for holes is the channel's valence edge less the insulator's, and that for electrons is the insulator's conduction edge less the channel's. By our own rule, the glass's valence edge passes over one filled level for every 20 anions, which in oxides usually puts it 0.2 to 0.7 eV under the highest, and with nitrogen can put it further. Its conduction edge passes over up to as many empty levels that are spread over fewer than ten atoms.", "run_times": ["r²SCAN and HSE06 on the channel's crystal (4 atoms): 11 s on 16 vCPUs (Intel Xeon).", "melt, quench and vibrations of the glass with PET-MAD, 6 runs (111 atoms): 2,278 to 2,385 s each on 4 vCPUs (AMD EPYC).", "r²SCAN relaxation of the glass in the DFT code, 6 runs (111 atoms): 126 to 722 s each on 16 vCPUs (AMD EPYC, Intel Xeon).", "levels of the glass in the DFT code, once with HSE06 and twice with dielectric-dependent PBE0, 6 runs (111 atoms): 217 to 468 s each on 16 vCPUs (AMD EPYC, Intel Xeon).", "melt and quench of the insulator on the channel with PET-MAD, 10 runs (297 atoms): 1,344 to 1,800 s each on 16 vCPUs (AMD EPYC, Intel Xeon).", "r²SCAN relaxation of the stack in the DFT code, 10 runs (387 atoms): 414 to 1,627 s each on 16 vCPUs (AMD EPYC, Intel Xeon)."]}